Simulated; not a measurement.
{"material": "amorphous Hf₇₂Al₂₈ oxide", "family": "amorphous high-κ oxides", "design": {"base": "Hf", "second": "Al", "second_percent": 28, "third": null, "third_percent": 0, "fourth": null, "fourth_percent": 0, "nitrogen": 0}, "nominal_atomic_percent": {"Al": 9.79, "Hf": 25.17, "O": 65.03}, "method": "One cell of this glass, which learned potentials quenched from the melt and DFT then relaxed. One cell's values scatter about the glass's. Springs kept the hot anions from pairing. So fast a quench leaves more disorder than a real glass has, and the composition may really crystallise or unmix. VASP then calculated the cells in r²SCAN+rVV10 at one k-point, without spin. A cell counts as relaxed if no force is over 0.15 eV/Å. A learned potential proposes how the ions follow a strain or a field, and directions in which it slides are pinned. That can leave one cell's modulus a fifth too high. The moduli are Voigt's averages, an upper bound. Neighbours are counted within 1.32 times the cation's usual distance to its three nearest anions, and their means are over the cations. The mean bond length averages each kind of bond's median. The formation energy is from the elements' crystals and molecules, whose runs had their own cutoff and k-meshes, with no correction. The electrons' responses are plain r²SCAN's. The spectrum is of independent electrons on a finer mesh, with the empty bands raised by HSE06's shift. Tauc's line is fitted where α is 30,000 to 200,000 per cm, and no gap is given where it ends well below the cells' lowest transitions. The index is at 633 nm, from ε∞ in a finite field, with that spectrum's dispersion.", "check_against_measurements": {"summary": "Against measurements on dense films and bulk glasses of oxides and oxynitrides, this method's mean error, and its root-mean-square error in a change, were: density 1% low and 5% (45 cases); Young's modulus 18% low and 21% (29 cases); index 1% high and 3% (34 cases); dielectric constant κ 3% low and 37% (76 cases); Tauc gap 13% low and 23% (31 cases, and 1 with no value). Over amorphous materials of all sorts, they were 1% high and 2% for 50 bond lengths, and 1% high and 13% for 53 coordination numbers. No formation energy or thermal conductivity was compared.", "properties": {"density": {"bar": "met", "least_change_taken_as_resolved": "12%"}, "Young's modulus": {"bar": "missed, with an error in a change of 21% (23% among films), against a bar of 11% and 64% for predicting no change", "least_change_taken_as_resolved": "26%"}, "refractive index": {"bar": "missed, with an error in a change of 4.1% among films, against a bar of 3.5% and 19% for predicting no change", "least_change_taken_as_resolved": "7%"}, "dielectric constant κ": {"bar": "missed, with an error in a change of 37% (45% among films), against a bar of 15% and 90% for predicting no change", "least_change_taken_as_resolved": "57%"}, "Tauc gap": {"bar": "missed, with an error in a change of 23%, against a bar of 9% and 39% for predicting no change", "least_change_taken_as_resolved": "26%"}, "mean bond length": {"bar": "missed, with an error in a change of 2.7% among films, against a bar of 2% and 22% for predicting no change", "least_change_taken_as_resolved": "4%"}, "mean coordination number": {"bar": "missed, with an error in a change of 13% (15% among films), against a bar of 10% and 69% for predicting no change", "least_change_taken_as_resolved": "17%"}}}, "atoms_in_the_cell": {"Al": 10, "Hf": 26, "O": 67}, "density_g_per_cm3": 8.216, "youngs_modulus_gpa": 155.931, "mean_coordination": 6.139, "mean_bond_length_angstrom": 2.054, "formation_energy_ev_per_atom": -3.59, "static_dielectric_constant": 17.689, "refractive_index": 2.017, "tauc_gap_ev": 5.476, "bulk_modulus_gpa": 131.106, "shear_modulus_gpa": 59.892, "electronic_dielectric_constant": 3.96, "hse06_gap_between_levels_at_gamma_ev": 5.206, "failures": [], "structure_from_the_learned_potential": {"cubic_cell_side_angstrom": 10.686, "positions_angstrom": {"Al": [[7.837, 0.764, 7.378], [4.583, 8.7, 0.585], [2.332, 4.219, 2.103], [10.13, 5.483, 5.534], [2.594, 5.016, 7.932], [2.806, 8.879, 3.18], [0.032, 7.124, 2.4], [1.102, 0.538, 4.706], [3.429, 3.297, 10.157], [9.824, 3.218, 2.538]], "Hf": [[8.062, 5.461, 3.48], [3.486, 9.562, 6.366], [3.204, 0.296, 9.649], [3.286, 2.522, 6.659], [0.572, 9.028, 0.07], [8.807, 4.324, 8.316], [0.402, 1.826, 10.621], [5.879, 4.35, 5.832], [0.459, 5.187, 10.686], [6.459, 0.293, 1.234], [2.578, 6.299, 5.093], [8.113, 7.63, 1.016], [10.394, 8.53, 4.959], [7.73, 9.544, 9.266], [6.229, 2.616, 9.053], [3.86, 1.583, 3.683], [3.04, 7.677, 8.893], [9.551, 0.145, 2.251], [0.363, 10.491, 7.557], [5.414, 7.113, 3.787], [6.633, 10.382, 4.659], [10.466, 7.169, 8.093], [5.869, 6.07, 9.234], [7.526, 7.846, 6.401], [6.602, 4.156, 1.056], [9.193, 2.594, 5.444]], "O": [[10.527, 3.482, 9.6], [9.842, 4.311, 4.16], [7.26, 7.42, 2.757], [0.575, 3.853, 1.671], [5.195, 3.028, 7.318], [7.217, 9.751, 7.17], [2.203, 5.425, 3.358], [5.921, 8.515, 5.199], [8.344, 10.471, 0.42], [7.0, 7.643, 8.48], [0.597, 10.683, 1.163], [4.579, 2.969, 4.994], [1.123, 8.613, 8.681], [4.407, 1.857, 9.497], [9.907, 1.846, 3.673], [4.621, 10.48, 0.441], [0.934, 7.076, 0.762], [10.06, 4.047, 6.657], [4.56, 5.766, 5.052], [2.531, 4.543, 6.257], [7.677, 10.474, 2.889], [3.452, 2.931, 2.346], [2.975, 7.616, 6.886], [5.448, 0.505, 3.062], [7.515, 3.767, 4.908], [3.548, 8.129, 4.592], [9.607, 1.94, 1.247], [4.078, 5.876, 8.276], [2.239, 1.873, 5.002], [1.457, 6.041, 8.829], [8.412, 8.92, 4.941], [2.653, 0.689, 7.489], [8.071, 2.545, 7.56], [4.257, 8.229, 2.26], [9.931, 8.794, 6.955], [10.562, 10.195, 3.911], [1.27, 7.957, 3.423], [5.105, 4.207, 10.184], [3.991, 9.435, 8.366], [2.489, 4.646, 0.331], [7.773, 1.05, 5.588], [9.769, 6.745, 4.079], [4.724, 0.217, 5.518], [9.645, 5.86, 9.397], [2.351, 1.948, 0.103], [7.017, 6.075, 0.247], [2.669, 3.403, 8.507], [8.196, 3.854, 2.222], [9.825, 8.628, 1.78], [9.232, 0.17, 8.359], [6.316, 2.176, 0.75], [1.464, 9.737, 5.838], [2.669, 9.049, 10.648], [9.013, 6.335, 6.814], [0.979, 0.261, 9.44], [6.99, 6.243, 5.105], [6.784, 0.701, 8.962], [4.541, 7.309, 10.214], [9.419, 8.387, 9.768], [9.456, 6.047, 1.628], [2.541, 10.597, 3.472], [7.711, 3.747, 9.942], [6.505, 8.864, 0.335], [10.631, 1.168, 6.144], [6.817, 4.961, 7.73], [0.711, 6.64, 6.049], [6.046, 5.221, 2.746]]}}, "structure_relaxed_by_dft": {"cubic_cell_side_angstrom": 10.653, "positions_angstrom": {"Al": [[7.821, 0.764, 7.359], [4.557, 8.679, 0.571], [2.322, 4.213, 2.077], [10.116, 5.462, 5.515], [2.57, 4.983, 7.906], [2.801, 8.859, 3.158], [0.058, 7.092, 2.389], [1.133, 0.52, 4.702], [3.4, 3.279, 10.132], [9.772, 3.206, 2.517]], "Hf": [[8.036, 5.447, 3.48], [3.51, 9.512, 6.334], [3.182, 0.292, 9.62], [3.292, 2.499, 6.646], [0.574, 9.009, 0.074], [8.78, 4.322, 8.283], [0.376, 1.822, 10.6], [5.86, 4.348, 5.812], [0.416, 5.18, 0.013], [6.437, 0.276, 1.237], [2.568, 6.282, 5.077], [8.087, 7.614, 1.012], [10.36, 8.503, 4.941], [7.722, 9.512, 9.232], [6.21, 2.59, 9.046], [3.86, 1.6, 3.663], [3.036, 7.636, 8.86], [9.518, 0.139, 2.262], [0.386, 10.46, 7.538], [5.392, 7.092, 3.763], [6.631, 10.341, 4.672], [10.429, 7.159, 8.072], [5.857, 6.023, 9.221], [7.472, 7.797, 6.396], [6.534, 4.144, 1.077], [9.184, 2.583, 5.427]], "O": [[10.458, 3.475, 9.568], [9.819, 4.29, 4.143], [7.25, 7.389, 2.759], [0.573, 3.797, 1.653], [5.186, 3.029, 7.307], [7.206, 9.724, 7.126], [2.158, 5.425, 3.32], [5.868, 8.492, 5.22], [8.326, 10.409, 0.424], [6.99, 7.621, 8.473], [0.594, 0.014, 1.175], [4.581, 2.964, 4.974], [1.133, 8.587, 8.651], [4.387, 1.846, 9.463], [9.841, 1.836, 3.646], [4.606, 10.459, 0.44], [0.954, 7.063, 0.745], [10.05, 4.035, 6.641], [4.537, 5.754, 5.026], [2.523, 4.525, 6.228], [7.654, 10.4, 2.892], [3.494, 2.963, 2.309], [2.983, 7.57, 6.853], [5.45, 0.519, 3.067], [7.499, 3.755, 4.891], [3.538, 8.106, 4.566], [9.526, 1.931, 1.235], [4.062, 5.834, 8.259], [2.242, 1.879, 4.979], [1.432, 6.017, 8.787], [8.376, 8.861, 4.93], [2.628, 0.668, 7.474], [8.034, 2.544, 7.552], [4.261, 8.216, 2.251], [9.908, 8.782, 6.932], [10.538, 10.176, 3.914], [1.269, 7.948, 3.41], [5.059, 4.19, 10.172], [3.987, 9.395, 8.339], [2.458, 4.637, 0.312], [7.768, 1.054, 5.573], [9.748, 6.716, 4.047], [4.715, 0.252, 5.515], [9.588, 5.858, 9.369], [2.333, 1.936, 0.107], [6.967, 6.06, 0.298], [2.641, 3.37, 8.478], [8.158, 3.864, 2.198], [9.806, 8.594, 1.787], [9.219, 0.191, 8.339], [6.317, 2.155, 0.712], [1.48, 9.695, 5.82], [2.676, 9.016, 10.623], [8.991, 6.312, 6.772], [0.972, 0.248, 9.434], [6.954, 6.22, 5.092], [6.762, 0.679, 8.928], [4.544, 7.285, 10.177], [9.413, 8.362, 9.734], [9.466, 6.017, 1.585], [2.547, 10.575, 3.461], [7.635, 3.807, 9.9], [6.481, 8.839, 0.332], [10.614, 1.165, 6.115], [6.794, 4.985, 7.673], [0.713, 6.634, 6.028], [6.006, 5.213, 2.767]]}}, "run_times": ["melt and quench on the learned potential PET-MAD-S 1.6 (with VASP's single points, to correct its pressure), 3 runs (100 to 103 atoms): 6,638 to 7,335 s each on 4 vCPUs (AMD EPYC).", "r²SCAN+rVV10 relaxation in VASP, 6 runs (100 to 103 atoms): 352 to 799 s each on 16 vCPUs (AMD EPYC).", "r²SCAN response to a field in VASP, 4 runs (100 to 103 atoms): 691 to 1,791 s each on 16 vCPUs (AMD EPYC, Intel Xeon).", "r²SCAN+rVV10 force constants in VASP, 4 runs (100 to 103 atoms): 511 to 853 s each on 16 vCPUs (AMD EPYC).", "r²SCAN+rVV10 elastic constants in VASP, 6 runs (100 to 103 atoms): 725 to 1,774 s each on 16 vCPUs (AMD EPYC, Intel Xeon).", "HSE06 levels in VASP, 4 runs (100 to 103 atoms): 146 to 278 s each on 16 vCPUs (AMD EPYC).", "r²SCAN optical spectrum in VASP, 4 runs (100 to 103 atoms): 496 to 836 s each on 16 vCPUs (AMD EPYC).", "melt and quench on the learned potential PET-MAD-S 1.6, 3 runs (100 to 103 atoms): 4,710 to 4,910 s each on 4 vCPUs (AMD EPYC)."]}